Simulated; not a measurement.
{"formula": "PmSI", "space_group": "R-3m", "property": "refractive index and optical absorption", "method": {"name": "r²SCAN+rVV10 by independent particles, moved to HSE06's gap, without excitons, local fields, phonons or spin–orbit coupling", "program": "our DFT code", "known_error": "We have no test with 4f electrons held in the core, and in our tests on 54 other crystals with direct gaps over 1.2 eV, it missed the refractive index measured below the gap by 3% on average."}, "notes": ["Local fields would lower the index and the absorption most for light polarised perpendicular to its layers. In our tests on four layered semiconductors, that index less the one within the layers was 0.2 to 0.6 too high, so a large birefringence may be half the real one, and a small one many times too small or of the wrong sign. If p, d or f levels of I form a band edge, spin–orbit coupling mixes them, which can shrink the spread between polarisations. The 4f electrons of Pm are held in the core, so every transition from or to them is missing, and the real crystal can absorb light below these onsets.", "The onsets share the error of HSE06's gap. In our tests on six semiconductors with 4f electrons in the core, HSE06's gap was narrower than the measured one, mostly an edge of absorption, by 0.35 eV on average and by up to 0.6.", "The remaining notes are on the crystal's structure and ground state.", "Pm is calculated as trivalent, with its 4f electrons held in the core, so their moment and levels are left out. Its PAW file is pslibrary's, regenerated with an added f projector that was set by agreement with VASP.", "The gap in r²SCAN+rVV10 is usually too narrow, but the 4f levels that are left out, above all Pr's and Tb's, can really lie inside a wide gap, and make the real one narrower still.", "With spin–orbit coupling a gap in r²SCAN+rVV10 is usually too narrow, so it needn't be nearer the real one than the gap without.", "The ground state's values with spin–orbit coupling are our DFT code's without it, plus the changes that VASP finds in r²SCAN, since our DFT code can't add it with our PAW files that hold 4f electrons in the core."], "caution": "Some of these results are doubtful; see the notes after them.", "values": {"refractive_index_at_long_wavelengths": 2.25, "electronic_permittivity": 5.06, "refractive_index_at_589_nm": 2.36, "refractive_index_at_589_nm_by_polarisation": {"across c": 2.38, "along c": 2.31}, "birefringence_at_long_wavelengths": 0.053, "birefringence_at_589_nm": 0.066, "abbe_number": 16, "onset_of_direct_absorption_at_1_per_μm_eV": 3.62, "onset_above_band_gap_eV": 0.34, "onset_of_direct_absorption_at_10_per_μm_eV": 4.18, "direct_absorption_at_589_nm_per_μm": 0, "efficiency_of_an_ideal_solar_cell_0.5_μm_thick_by_direct_absorption_percent": 0.7}, "structure": {"cell": {"a": 4.586, "c": 32.763}, "sites": [["Pm", "6c", 0, 0, 0.1117], ["S", "6c", 0, 0, 0.1983], ["I", "6c", 0, 0, 0.384]], "relaxed_in": "r²SCAN+rVV10", "starting_structure": "a guess, made by putting other elements into another crystal's structure, and relaxing or resizing it with learned potentials"}, "ground_state": {"method": "r²SCAN+rVV10", "program": "our DFT code", "energy_above_hull_meV_per_atom": 0, "magnetic_order_without_4f_moments": "none"}, "notes_on_the_results": {"notes": ["Every transition is moved up by 0.58 eV, which makes the least direct gap 3.60 eV, as in HSE06. The band gap in HSE06 is 3.28 eV, and without phonons nothing is absorbed between the two.", "The transition across r²SCAN+rVV10's least direct gap, at Γ, is allowed: its Kane energy 2|p|²/m is 1.67 eV, as a mean over polarisations (2.5 across c and 0.00 along c). That is summed over the 2 transitions within about 0.03 eV of the lowest.", "Some polarisation reaches 1 per μm at 3.60 eV, and at 3.87 eV all of them do, a spread of 0.27 eV. By axis, it is first reached at 3.60 eV across c and 3.87 eV along c.", "Up to 11 eV, the mean ε₂, smoothed by 0.1 eV, has a peak of 9.9 at 6.7 eV.", "Spin–orbit coupling, which is left out, narrows the least direct gap by an estimated 0.10 eV, and may move the onsets by as much.", "The remaining notes are on the crystal's structure and ground state.", "The ground state's band edges weren't searched for again with spin–orbit coupling, so its gap with that may be too wide."]}, "run_times": {"this_property": ["Our DFT code, HSE06 single point with band energies (6 atoms, 50 k-points, bands at 4 k-points): 32 s on 16 vCPUs (Intel Xeon).", "Our DFT code, r²SCAN+rVV10 single point with independent-particle optics (6 atoms, 100 k-points, 79 bands, k·p interpolation between the k-points): 37 s on 4 vCPUs (Intel Xeon).", "Our DFT code, r²SCAN+rVV10 single point with independent-particle optics (6 atoms, 100 k-points, 1 k-point for the optics, 25 empty bands): 23 s on 4 vCPUs (Intel Xeon).", "Together these used 13 vCPU-minutes."]}}